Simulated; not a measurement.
{"formula": "NiCu4Au", "space_group": "C2/m", "property": "optical response and colour of a metal", "method": {"name": "r²SCAN", "program": "dft", "known_error": "In our tests on 21 metals, its reflectance near 633 nm missed the measured one by 4 percentage points in the median, but by 19 to 28 in copper, TiN and AuAl₂, and in an earlier test by 38 in VN."}, "notes": ["The spectrum is that of independent particles, without local fields or spin–orbit coupling. The free electrons' damping isn't calculated, but taken as 0.1 eV. The transitions between bands are smeared by 0.1 eV, and their lifetimes, which would smooth peaks and dips, are left out.", "A reflectance is a flat surface's at normal incidence, and the colour is that of its mirror reflection in daylight. They and ε are means over polarisations. The film is free-standing and has that mean ε, and the sunlight is AM1.5G. The sphere is far smaller than the wavelength, and a value for a range is a mean over photon energy.", "r²SCAN puts the filled d bands of Cu too high, so any transitions from them begin too low, in a true metal by some tenths of an eV.", "The lowest plasmon is taken as the first energy at which ε₁ rises through zero with an ε₂ under 2, or under 5 if that zero is sharp."], "structure": {"cell": {"a": 8.154, "b": 3.617, "c": 5.27, "beta": 107.96}, "sites": [["Ni", "2a", 0, 0, 0], ["Cu", "4i", 0.3283, 0, 0.1536], ["Cu", "4i", 0.3362, 0, 0.6844], ["Au", "2c", 0, 0, 0.5]], "relaxed_in": "r²SCAN", "starting_structure": "a calculated one from the Alexandria database"}, "values": {"unscreened_plasma_energy_of_free_electrons_eV": 6.37, "least_unscreened_plasma_energy_over_polarisations_eV": 6.14, "polarisation_of_plasmon_and_onset": "none, as they are those of the mean ε", "lowest_plasmon_eV": null, "interband_onset_eV": null, "reflectance_percent": {"450 nm": 58, "550 nm": 65, "633 nm": 67, "650 nm": 68}, "permittivity_at_633_nm": {"ε1": -12, "ε2": 17}, "interband_ε2": {"0.5 eV": 57, "0.75 eV": 29, "1 eV": 28, "1.25 eV": 30, "1.5 eV": 24, "2 eV": 16, "3 eV": 9.1, "5 eV": 5.5}, "plasmonic_quality_−ε1/ε2_at_633_nm": 0.69, "colour_CIELAB": {"L*": 84, "a*": 0, "b*": 6, "C*": 6}, "sunlight_absorbed_by_an_opaque_piece_percent": 30, "daylight_through_a_10_nm_film_percent": 27, "width_of_hyperbolic_range_eV": 0.0, "absorption_of_a_small_sphere_in_water_um2_per_um3": {"400 to 700 nm": 20, "700 to 1350 nm": 4.1}, "mean_interband_ε2_from_800_to_2500_nm": 31}, "ground_state": {"method": "r²SCAN", "program": "dft", "energy_above_hull_meV_per_atom": 40, "magnetic_order": "none"}, "notes_on_the_results": {"notes": ["The free electrons' plasma energy is 6.37 eV (6.7 at 3° from a, 6.2 along b and 6.1 nearly perpendicular to the ab plane). The mean ε₁ first rises through zero at 9.01 eV, but with an ε₂ of 2.5 that is too damped to count as a plasmon. With such a loss a zero counts only if its width is under a fifth of its energy, and this one's width is more than that energy. The mean ε has no plasmon up to 24 eV.", "The mean ε₂ of the transitions between bands is already over 1 at 0.3 eV, the lowest energy that is looked at, so no onset is given.", "The absorption of a small sphere of it in water has no strong, clear peak between 0.5 and 5 eV, but rises to 82 μm² per μm³ by 5 eV. The sphere's plasmon needs ε₁ near −3.5 and a small ε₂."]}, "run_times": {"this_property": ["r²SCAN single point with independent-particle optics (6 atoms, 864 k-points, 88 bands, k·p interpolation between the k-points): 2.8 min on 4 vCPUs (AMD EPYC)."]}}